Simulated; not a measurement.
{"formula": "K3Na3FeCl8", "space_group": "C2/m", "property": "band gap", "method": {"name": "HSE06, without phonons or spin–orbit coupling", "program": "dft", "known_error": "In our tests on 44 magnetic insulators of 3d metals, HSE06 missed the measured gap, mostly an edge of absorption, by 0.7 eV on average, and was usually too wide."}, "notes": ["Excitations within a partly filled d shell can absorb light far below this gap.", "Coordinates of k are in the reciprocal axes of the conventional cell.", "The remaining notes are on the crystal's structure and ground state.", "r²SCAN+U+rVV10 can choose the wrong magnetic order, or give one to a crystal that really has none.", "With a U, an order of the d orbitals can distort a crystal far more than it really does."], "caution": "The crystal's structure or ground state is in some doubt; see the notes after the results.", "structure": {"cell": {"a": 13.929, "b": 8.042, "c": 8.441, "beta": 123.28}, "sites": [["K", "2a", 0, 0, 0], ["K", "4e", 0.25, 0.25, 0], ["Na", "2d", 0, 0.5, 0.5], ["Na", "4f", 0.25, 0.25, 0.5], ["Fe", "2c", 0, 0, 0.5], ["Cl", "4i", 0.2196, 0, 0.7018], ["Cl", "4i", 0.2602, 0, 0.2806], ["Cl", "8j", 0.0087, 0.226, 0.3009]], "relaxed_in": "r²SCAN+U+rVV10 (U = 2.5 eV on Fe)", "starting_structure": "a calculated one from the Alexandria database"}, "values": {"band_gap_eV": 3.91, "gap_type": "direct", "valence_top_at": "zone-boundary point k = (1, 0, 0)", "conduction_bottom_at": "zone-boundary point k = (1, 0, 0)", "least_direct_gap_eV": 3.91, "sizes_of_the_largest_moments_within_atomic_spheres_μB": {"Fe": 3.65}}, "ground_state": {"method": "r²SCAN+U+rVV10", "program": "dft", "energy_above_hull_meV_per_atom": 38, "band_gap_eV": 3.24, "magnetic_order": "ferromagnetic", "kind_of_order_is_decided_in_this_method": false}, "notes_on_the_results": {"notes": ["Both edges belong to the minority spin.", "The remaining notes are on the crystal's structure and ground state.", "The crystal's structure is within 0.1 Å of space group R-3m.", "The crystal's relaxation began in space group R-3m with 15 atoms in the primitive cell, and didn't keep that symmetry.", "The magnetic order is undecided, since the lowest states are too close to rank with confidence. The spins lie 8.0 Å or more apart and hardly couple, so they would be paramagnetic at all but the lowest temperatures.", "The gap depends on the order: in r²SCAN+U+rVV10 and on the same k-points, another state, with opposed spins and no net moment, has a gap that is 0.05 eV wider."]}, "run_times": {"this_property": ["HSE06 single point with band energies (15 atoms, 16 k-points, bands at 3 k-points, spin-polarised): 87 s on 16 vCPUs (Intel Xeon)."]}}